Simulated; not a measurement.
{"formula": "Rb2BaPt2(CN)8", "space_group": "P4/mmm", "property": "band gap under pressure", "method": {"name": "r²SCAN, from cells of slightly less and more volume with the shape and atoms relaxed, at 0 K", "program": "dft", "known_error": "In our tests of r²SCAN on nine mostly stiff crystals without moments, the gap's dE/d ln V was on average 1.0 eV from the measured one and its dE/dP 7 meV per GPa, though a soft crystal's error per GPa can be many times that."}, "notes": ["The slopes leave out spin–orbit coupling, which can change them.", "The remaining notes are on the crystal's structure and ground state.", "The gap in r²SCAN is typically 20 to 30% too narrow, by our tests.", "With spin–orbit coupling a gap in r²SCAN is usually too narrow, so it needn't be nearer the real one than the gap without."], "structure": {"cell": {"a": 7.819, "c": 6.968}, "sites": [["Rb", "2e", 0, 0.5, 0.5], ["Ba", "1a", 0, 0, 0], ["Pt", "2h", 0.5, 0.5, 0.2443], ["C", "8r", 0.3211, 0.3211, 0.2414], ["N", "8r", 0.216, 0.216, 0.2383]], "relaxed_in": "r²SCAN", "starting_structure": "a measured one from the Crystallography Open Database"}, "values": {"gap_slope_with_pressure_meV_per_GPa": -339, "gap_slope_with_log_volume_eV": 6.66, "least_direct_gap_slope_with_log_volume_eV": 6.68, "hydrostatic_bulk_modulus_GPa": 19.7}, "ground_state": {"method": "r²SCAN", "program": "dft", "energy_above_hull_meV_per_atom": 39, "band_gap_eV": 2.01, "band_gap_with_spin_orbit_eV": 1.86, "magnetic_order": "none"}, "notes_on_the_results": {"notes": ["With 2% less and more volume (steps of 0.02 in ln V), and the shape and atoms relaxed, the pressure changes by +0.42 and −0.37 GPa, which is a bulk modulus of 19.7 GPa. Each 1% of volume changes a by 0.13% and c by 0.73%.", "The r²SCAN gap changes by −137 meV when squeezed and by +130 meV when stretched, so dE/d ln V is 6.66 eV and dE/dP is −338.8 meV per GPa.", "The gap stays direct, so the least direct gap has nearly the same slope."]}, "run_times": {"this_property": ["r²SCAN relaxation in a fixed cell, 5 runs (21 atoms, 96 k-points): from 11 s (1 step) to 16 s (5 steps) on 16 vCPUs (AMD EPYC), summing to 71 s.", "r²SCAN single point with band energies, 3 runs (21 atoms, 24 k-points, bands at 21 k-points): 16 s each on 4 vCPUs (AMD EPYC), summing to 48 s.", "Together these used 22 vCPU-minutes."]}}